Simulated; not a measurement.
{"formula": "PdPtAg", "space_group": "P3m1", "property": "Bader charges", "method": {"name": "r²SCAN, with Bader's analysis of the density", "program": "our DFT code", "known_error": "In our tests on over 100 crystals, our DFT code's and VASP's mean charges of an element differed by 0.01 e in the median, and by about 0.3 e at most, in perchlorates, where our DFT code's match a calculation with all the electrons."}, "notes": ["A Bader charge is not an oxidation state: in a salt it's usually smaller, and in an alloy it also counts how the atoms share the space.", "Our own script averages the atoms' charges, and gives any maximum of the density on a bond between two like atoms of a non-metal or metalloid to those atoms.", "Electrons between the atoms, as in an electride, count as an atom's unless the density has a maximum there.", "The values leave out spin–orbit coupling."], "structure": {"cell": {"a": 2.778, "c": 7.028}, "sites": [["Pd", "1a", 0, 0, 0], ["Pt", "1b", "1/3", "2/3", 0.329], ["Ag", "1c", "2/3", "1/3", 0.6683]], "relaxed_in": "r²SCAN", "starting_structure": "a calculated one from the Alexandria database"}, "values": {"mean_charges_e": {"Pd": 0.0, "Pt": -0.16, "Ag": 0.17}, "mean_basin_volumes_Å3": {"Pd": 15.2, "Pt": 16.8, "Ag": 14.9}}, "ground_state": {"method": "r²SCAN", "program": "our DFT code", "energy_above_hull_meV_per_atom": 28, "magnetic_order": "none"}, "run_times": {"this_property": ["Our DFT code, r²SCAN single point with Bader charges (3 atoms, 4,608 k-points): 27 s on 4 vCPUs (AMD EPYC)."]}}